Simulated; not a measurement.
{"formula": "Sr6Rh5O15", "space_group": "R32", "property": "surface energy and band edges", "of": {"face": "(1 0 -1 1)", "terminations": ["2 O, with Sr at 0.22 Å beneath it as cut", "O, with SrRh at 0.45 Å beneath it as cut"]}, "method": {"name": "r²SCAN on a slab", "program": "dft", "known_error": "Magnets with a gap are untested, and on ten faces of other crystals ionisation energies were on average 0.8 eV too low in r²SCAN and 0.4 eV off in HSE06, and up to 1.7 and 1.1 too low."}, "notes": ["The slab was started in the crystal's magnetic order, and no other was tried at the face.", "The moments are sizes, for each element's outermost atoms, however deep those lie. Each is within a sphere whose radius is about 0.4 of its atom's shortest bond, so a change in that bond at the face changes the value by that alone.", "The cut breaks 16.0 Sr–O (2.45 to 2.79 Å) and 6.0 Rh–O (1.99 to 2.06 Å) bonds per nm², for the two new faces together.", "The slab's two sides differ, so its energy and stress are their means, and any pair of numbers is in the order of the terminations.", "The slab's atoms weren't shaken in DFT, so any distortion that orders the orbitals at the face may have been missed. In our tests with a U on six faces whose ions have a choice of orbitals, shaking lowered two surface energies, by 12 and 23%.", "The slab is bare and stoichiometric. A learned potential (PET-OMat) chose its cut and starting positions, from which r²SCAN relaxed it, with its middle held. A reconstruction may have been missed.", "The remaining notes are on the crystal's structure and ground state.", "r²SCAN can choose the wrong magnetic order, or give one to a crystal that really has none."], "caution": "Some of these results are doubtful; see the notes after them.", "values": {"mean_surface_energy_J_per_m2": 1.23, "ionisation_energy_eV": [4.44, 3.72], "electron_affinity_eV": [4.14, 3.41], "mean_tensile_surface_stress_averaged_over_directions_N_per_m": 1.0, "outer_atoms_move_out_from_slab_middle_A": [{"O": {"least": -0.14, "greatest": -0.03}}, {"O": -0.26}], "moment_within_spheres_of_topmost_atoms_μB": [{"Rh": 0.77}, {"Rh": 0.18}], "their_moment_within_spheres_in_the_crystal_μB": [{"Rh": 0.28}, {"Rh": 0.49}]}, "structure": {"cell": {"a": 9.666, "c": 13.062}, "sites": [["Sr", "9d", 0.6443, 0, 0], ["Sr", "9e", 0.3187, 0, 0.5], ["Rh", "3a", 0, 0, 0], ["Rh", "6c", 0, 0, 0.2083], ["Rh", "6c", 0, 0, 0.4029], ["O", "9e", 0.8361, 0, 0.5], ["O", "18f", 0.0177, 0.1744, 0.6917], ["O", "18f", 0.043, 0.872, 0.1073]], "relaxed_in": "r²SCAN", "starting_structure": "a calculated one from the Materials Project", "slab": {"atoms": 104, "thickness_A": 28.2, "surface_cell": {"a": 7.08, "b": 7.08, "gamma": 94.0}}}, "ground_state": {"method": "r²SCAN", "program": "dft", "energy_above_hull_meV_per_atom": 0, "magnetic_order": "antiferromagnetic"}, "notes_on_the_results": {"notes": ["Relaxing moves O atoms by up to 1.5 Å, so the values are of a face that has rearranged, and may no longer end as it was cut.", "A calculation of the band edges in HSE06 failed, since the slab's spins changed in one of its runs.", "Another cut of this face gives 1.25 J/m², as the mean of its two sides.", "The remaining notes are on the crystal's structure and ground state.", "In its magnetic order, a distortion shifts atoms by up to 0.04 Å, which is averaged out in the structure that is given.", "Without a U, the gap in r²SCAN of a compound with moments on an open d shell can be several times too narrow.", "The ground state leaves out spin–orbit coupling, which is strong on Rh, and can change or remove the moments, and with them the order and any gap."]}, "run_times": {"this_property": ["The learned potential PET-OMat, first guess at the structure, which DFT may not use (52 atoms): 10 s on 4 vCPUs (Intel Xeon).", "The learned potential PET-OMat, screening and relaxations of candidate slabs, 7 runs: from 8 s (at most 96 atoms) to 5.2 min (at most 200 atoms, 8 faces) on 16 vCPUs, summing to 14 min.", "r²SCAN single point, 20 runs (spin-polarised): from 54 s (52 atoms, 9 k-points, cell with vacuum) to 32 min (104 atoms, 32 k-points, cell with vacuum) on 16 vCPUs (Intel Xeon), summing to 2.8 h.", "r²SCAN single point (52 atoms, 48 k-points, spin-polarised): 2.6 min on 4 vCPUs (Intel Xeon 6975P-C).", "r²SCAN single point, 5 runs (spin-polarised, cell with vacuum): from 11 min to 27 min (both of those: 156 atoms, 32 k-points) on 32 vCPUs, summing to 96 min.", "r²SCAN relaxation in a fixed cell, 7 runs (spin-polarised, cell with vacuum): from 4.2 min (52 atoms, 16 k-points, 8 steps) to 33 min (104 atoms, 18 k-points, 6 steps) on 16 vCPUs (Intel Xeon), summing to 1.7 h.", "r²SCAN relaxation in a fixed cell, 2 runs (18 k-points, spin-polarised, cell with vacuum): 24 min (104 atoms, 13 steps) and 43 min (156 atoms, 12 steps) on 32 vCPUs (Intel Xeon).", "r²SCAN single point with band energies, 4 runs (spin-polarised): from 20 s (52 atoms, 16 k-points, bands at 1 k-point) to 11 min (104 atoms, 16 k-points, bands at 20 k-points, cell with vacuum) on 16 vCPUs (Intel Xeon), summing to 23 min.", "r²SCAN single point with band energies (156 atoms, 32 k-points, bands at 17 k-points, spin-polarised, cell with vacuum): 31 min on 32 vCPUs (AMD EPYC).", "HSE06 single point with band energies (52 atoms, 8 k-points, bands at 1 k-point, spin-polarised): 97 s on 32 vCPUs (AMD EPYC).", "HSE06 single point, 2 runs (52 atoms, 9 k-points, spin-polarised, cell with vacuum): 6.6 to 6.7 min each on 16 vCPUs (Intel Xeon).", "HSE06 single point (104 atoms, 6 k-points, spin-polarised, cell with vacuum): 13 min on 32 vCPUs (AMD EPYC).", "r²SCAN single point, out of memory, 2 runs (260 atoms, 24 k-points, spin-polarised, cell with vacuum): 16 to 19 s each on 16 vCPUs (Intel Xeon).", "Together these used 197 vCPU-hours.", "These runs were for 7 cuts of its faces together."]}}